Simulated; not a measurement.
{"formula": "La3Rh2Al9", "space_group": "Immm", "property": "electric field gradients and quadrupole couplings", "method": {"name": "r²SCAN", "program": "dft", "known_error": "In our tests on 74 crystals, 83 quadrupole couplings of various elements lay typically 10% from the measured ones, and within 25% four times in five, though small ones can be far off."}, "notes": ["The gradients are for atoms at rest. Vzz is the tensor's principal value of largest size. A coupling is the size of eQVzz/h, for the isotope's tabulated quadrupole moment Q (Stone, IAEA, INDC(NDS)-0833, 2021). A site's number counts its element's sites in the structure's order."], "caution": "Some of these results are doubtful; see the notes after them.", "values": {"sites": {"La1": {"Vzz_1e21_V_per_m2": 6.08, "asymmetry": 0.68, "isotope": "139La", "quadrupole_coupling_size_MHz": 30.3, "highest_NQR_line_MHz": 6.17}, "La2": {"Vzz_1e21_V_per_m2": -6.25, "asymmetry": 0.73, "isotope": "139La", "quadrupole_coupling_size_MHz": 31.1, "highest_NQR_line_MHz": 6.29}, "Rh": {"Vzz_1e21_V_per_m2": -3.37, "asymmetry": 0.89}, "Al1": {"Vzz_1e21_V_per_m2": -0.53, "asymmetry": 0.12, "Vzz_axis": "along a", "isotope": "27Al", "quadrupole_coupling_size_MHz": 1.88, "highest_NQR_line_MHz": 0.561}, "Al2": {"Vzz_1e21_V_per_m2": 1.92, "asymmetry": 0.15, "Vzz_axis": "along c", "isotope": "27Al", "quadrupole_coupling_size_MHz": 6.81, "highest_NQR_line_MHz": 2.03}, "Al3": {"Vzz_1e21_V_per_m2": 2.05, "asymmetry": 0.42, "Vzz_axis": "at 85° to its shortest bond (to Rh)", "isotope": "27Al", "quadrupole_coupling_size_MHz": 7.25, "highest_NQR_line_MHz": 2.11}}}, "structure": {"cell": {"a": 4.416, "b": 9.914, "c": 12.785}, "sites": [["La", "2a", 0, 0, 0], ["La", "4i", 0, 0, 0.2999], ["Rh", "4h", 0, 0.1906, 0.5], ["Al", "2d", 0.5, 0, 0.5], ["Al", "8l", 0, 0.2821, 0.1224], ["Al", "8l", 0, 0.3559, 0.3459]], "relaxed_in": "r²SCAN", "starting_structure": "a calculated one from the Alexandria database"}, "ground_state": {"method": "r²SCAN", "program": "dft", "energy_above_hull_meV_per_atom": 77, "magnetic_order": "none"}, "notes_on_the_results": {"notes": ["By Löwdin's projections, Al1's p orbital along the axis of Vzz holds 0.83 electrons, and the two across it 0.71 each on average; Al2's p orbital along the axis of Vzz holds 0.68 electrons, and the two across it 0.78 each on average; Al3's p orbital along the axis of Vzz holds 0.67 electrons, and the two across it 0.75 each on average. These counts move charge from anions to cations, so they compare only between sites with like neighbours, and to about 0.03 electron. In our tests an imbalance of under 0.2 electron followed the gradient poorly.", "At La1, La2 and Rh, a coarser mesh of k-points may change the gradient by up to a quarter, or by 0.04 × 10²¹ V/m² where it is small.", "Where the asymmetry is near 1, Vzz's sign and axis say little."]}, "run_times": {"this_property": ["r²SCAN single point with electric field gradients, 2 runs (14 atoms): 5 s (324 k-points) and 15 s (675 k-points) on 16 vCPUs (AMD EPYC).", "r²SCAN single point (14 atoms, 324 k-points): 9 s on 16 vCPUs (AMD EPYC).", "Together these used 7.7 vCPU-minutes."]}}